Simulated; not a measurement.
{"formula": "VCrAs4", "space_group": "Cm", "property": "relaxed structure and formation energy", "method": {"name": "r²SCAN", "program": "dft", "known_error": "On magnetic metals in our tests, it missed measured formation enthalpies by 0.08 eV per atom and volumes by 2% on average. Its competing phases and elements may have used any of our builds. Put on one zero, their energies agreed within 0.13 meV per atom in nine of ten, but about one magnetic run in fifty ended in another state."}, "notes": ["A learned potential took the relaxation's first steps, and DFT finished it. No distortion of lower symmetry was looked for, except any that an order of spins or orbitals brings, so the crystal may be unstable against one.", "The hull is built from a list of measured and predicted phases of these elements, in the same method. Most of those were relaxed by a learned potential and then loosely by DFT, which in a few left the potential's cell as it was.", "In our tests the cohesive energies of 22 transition metals missed by 0.4 eV per atom on average, and a compound carries its elements' errors in proportion.", "The states at the Fermi level are averaged over about 0.1 eV.", "A label such as As1 counts that element's sites, in the structure's order.", "Our list of phases has no other structure of this formula, so none was compared.", "r²SCAN puts the magnetic metals Cr, Fe and Co too low in energy beside many of their compounds, so one that has been made can seem unstable, most of all where that element is among its competing phases. In our tests, the formation energies of CoSb, Co₂P, Zr₂Co, HfCo₂, FeGe, FeSi and Cr₃Si lay about 0.1 to 0.2 eV per atom above measured ones, but those of Pt's alloys with Cr or Fe (CrPt₃, FePt, FePt₃ and Fe₃Pt) lay about as far below.", "A non-collinear magnetic order, of which none was calculated, may be lower.", "r²SCAN can give a metal moments that are too large, or that the real one lacks, and can choose the wrong order."], "caution": "Some of these results are doubtful; see the notes after them.", "values": {"formation_energy_eV_per_atom": -0.252, "energy_above_hull_meV_per_atom": 105, "cohesive_energy_eV_per_atom": 3.52, "band_gap_eV": 0.0, "states_at_fermi_level_per_eV_per_atom": 0.23, "unenhanced_sommerfeld_coefficient_mJ_per_K2_per_mol_of_atoms": 0.55, "density_g_per_cm3": 6.9, "volume_Å3_per_atom": 16.15, "magnetic_order": "antiferromagnetic", "kind_of_order_is_decided_in_this_method": true, "net_moment_μB_per_formula_unit": 0.0, "dimensions_of_bonding": 3, "is_polar": true, "nearest_neighbours_Å": {"As–As": 2.44, "Cr–As": 2.49, "V–As": 2.53}, "neighbours": {"V": "8 As at 2.53 to 2.66 Å and 1 Cr at 2.89 Å", "Cr": "8 As at 2.49 to 2.67 Å and 1 V at 2.89 Å", "As1": "3 As (1 at 2.44 and 2 at 2.72 Å), 2 Cr at 2.49 Å and 1 V at 2.56 Å", "As2": "3 As (1 at 2.44 and 2 at 2.72 Å), 2 V at 2.53 Å and 1 Cr at 2.55 Å", "As3": "2 V at 2.59 Å, 3 Cr (2 at 2.63 and 1 at 2.67 Å) and 3 As (1 at 2.80 and 2 at 2.93 Å)", "As4": "3 V (2 at 2.59 and 1 at 2.66 Å), 2 Cr at 2.66 Å and 3 As (1 at 2.80 and 2 at 2.93 Å)"}, "shortest_distances_of_other_pairs_Å": {"V–V": 3.34, "Cr–Cr": 3.34}, "lowest_mixture_of_other_formulas": [{"formula": "CrAs2", "space_group": "Pnnm", "share_of_atoms": 0.5, "formation_energy_eV_per_atom": -0.276, "structure_is_by_analogy": true}, {"formula": "VAs", "space_group": "Cmcm", "share_of_atoms": 0.333, "formation_energy_eV_per_atom": -0.658, "structure_is_from": "the Materials Project"}, {"formula": "As", "share_of_atoms": 0.167}], "energy_above_that_mixture_meV_per_atom": 105}, "structure": {"cell": {"a": 8.997, "b": 3.337, "c": 7.46, "beta": 120.05}, "sites": [["V", "2a", 0, 0, 0], ["Cr", "2a", 0.3138, 0, 0.3974], ["As", "2a", 0.0054, 0, 0.6597], ["As", "2a", 0.3017, 0, 0.7314], ["As", "2a", 0.5574, 0, 0.2928], ["As", "2a", 0.7484, 0, 0.0895]], "relaxed_in": "r²SCAN", "before_relaxation": {"source": "a calculated one from the Open Quantum Materials Database", "space_group": "Cm", "cell": {"a": 9.024, "b": 3.255, "c": 7.447, "beta": 119.84}, "sites": [["V", "2a", 0, 0, 0], ["Cr", "2a", 0.3086, 0, 0.3935], ["As", "2a", 0.0018, 0, 0.6554], ["As", "2a", 0.3004, 0, 0.7281], ["As", "2a", 0.5569, 0, 0.3006], ["As", "2a", 0.7507, 0, 0.0905]]}}, "notes_on_the_results": {"notes": ["Through its 8 As, V shares faces with 2 V and 1 Cr, edges with 6 Cr, and corners with 4 V. Through its 8 As, Cr shares faces with 1 V and 2 Cr, edges with 6 V, and corners with 4 Cr.", "The formation energy is relative to bcc V, antiferromagnetic bcc Cr and black As (not its usual form).", "The relaxed crystal is itself among the listed phases, one from OQMD.", "In its magnetic order, a distortion shifts atoms by up to 0.08 Å, which is averaged out in the structure that is given.", "It has no gap, as the valence and conduction bands overlap, by at least 0.27 eV."]}, "run_times": {"relaxation_and_ground_state": ["The learned potential PET-OMat, first guess at the structure, which DFT may not use (6 atoms): 13 s on 4 vCPUs (AMD EPYC).", "r²SCAN single point, 3 runs (6 atoms): from 14 s (480 k-points, light settings) to 26 s (480 k-points, spin-polarised, light settings) on 4 vCPUs (AMD EPYC), summing to 57 s.", "r²SCAN single point, 24 runs (spin-polarised): from 11 s (6 atoms, 540 k-points, light settings) to 1.8 min (24 atoms, 288 k-points) on 16 vCPUs (AMD EPYC), summing to 12 min.", "r²SCAN relaxation, 3 runs (spin-polarised, 6 steps): from 26 s (6 atoms, 432 k-points) to 2.2 min (24 atoms, 120 k-points) on 16 vCPUs (AMD EPYC), summing to 3.2 min.", "r²SCAN single point, 2 runs (6 atoms, spin-polarised, light settings): 5.6 min (432 k-points) and 6.3 min (450 k-points) on 4 vCPUs (AMD EPYC).", "r²SCAN single point (6 atoms, 480 k-points, spin-polarised, light settings): 1.9 min on 16 vCPUs (AMD EPYC).", "r²SCAN single point with band energies, 3 runs (24 atoms, 288 k-points, spin-polarised): from 2.3 min (bands at 15 k-points) to 4.5 min (bands at 346 k-points) on 16 vCPUs (AMD EPYC), summing to 9.4 min.", "Together these used 8.0 vCPU-hours."]}}